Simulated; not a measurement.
{"material": "amorphous Mg₂P₂O₇ on Si", "family": "amorphous insulators on silicon, germanium and other cubic channels", "design": {"channel": "Si", "host": "P", "guest": "Mg", "share": 0.5, "nitrogen": 0}, "what": "band alignment of amorphous Mg₂P₂O₇ and Si(001), as the mean of 10 stacks", "method": "A stack is periodic, with two abrupt interfaces on Si(001), and has no native oxide, interlayer, hydrogen or fixed charge. The insulator has just enough extra anions to take the electrons of the faces' cut bonds. The insulator was melted and quenched between the faces by the learned potential PET-MAD, with every mass set to 25 u, under restraints that keep the channel whole, its back bonds free of anions, the anions apart and the film unpolarised. Then r²SCAN relaxed it for up to about eight steps at one k-point, with the channel's inner planes held, and lined up the two sides by the potentials at their atoms. The insulator's edges are medians over 6 cells of the glass alone, which PET-MAD quenched and r²SCAN relaxed. They are from PBE0 with 1/ε∞ of exact exchange, in one snapshot of PET-MAD's zero-point and 300 K vibrations. The channel's edges are HSE06's at r²SCAN's lattice, with the valence edge raised as spin–orbit coupling raises r²SCAN's. The code is our DFT code, but for the channel's lattice and spin–orbit shift and the glass's ε∞, which are VASP's. The optical permittivity is from r²SCAN in VASP.", "check_against_measurements": {"summary": "This method failed its check, against internal photoemission from one group on 12 channels and photoemission from seven groups on silicon. Between channels, a change in the insulator's conduction edge over the channel's valence edge was 0.68 eV off (root mean square), where 0.5 was allowed and predicting no change gives 0.70. A change of insulator was 0.69 eV off for electrons, against 0.64, and 0.87 for holes, against 0.92. Without silica, both were about twice as far off as predicting no change. Against internal photoemission, the conduction edges of insulators other than silica lay 0.5 eV too low on silicon, on average, and 0.5 eV too high on germanium. Barriers for holes were 0.7 eV too high on average, and Al₂O₃'s and HfO₂'s on silicon 0.9 to 2.3 eV too high. Nine of the alloy channels weren't compared, SiGe among them. The channel's gap, which the barrier for electrons subtracts, is unchecked, as are the density, the permittivity and the bonds.", "properties": {}}, "caveats": ["The potential feels no long-range field, and it sets where the ions near the interface end up, and so the interface's dipole. Melting eight pairs again in r²SCAN moved their mean barriers by up to 0.7 eV, and the standard errors leave that out.", "A stack has a gap if r²SCAN gives it over 0.3 eV at its one k-point. The others are averaged in, and the mean is unsound if they are the majority.", "By our own rule, a cell is partly crystallised if its cations' strongest Bragg peak is over half a perfect crystal's. Glassy ones have 0.15 to 0.4 of it, and some lie between.", "The hybrid's gaps of these glasses can miss those of real films by about 2 eV either way. Silica's is 9.9 eV against a measured 8.9 (Afanas'ev and Stesmans, 2000)."], "against_photoemission": "This very pair wasn't compared. In the check's MgO on Si, the insulator's conduction edge over the channel's valence edge is 0.80 eV below one group's measured value, and the barrier for holes is 0.31 eV above what follows from that group's gap of the insulator. This design may miss by another amount.", "percent_of_stacks_with_a_gap": 30.0, "channel_gap_ev": 1.117, "values": {"electron_barrier_ev": null, "hole_barrier_ev": null, "insulator_gap_ev": 8.891, "density_g_cm3": 2.42, "optical_permittivity": 2.218}, "standard_errors_of_sampling": {"electron_barrier_ev": 0.28, "hole_barrier_ev": 0.292, "insulator_gap_ev": 0.122, "density_g_cm3": 0.011, "optical_permittivity": 0.004}, "standard_deviation_between_stacks_ev": 0.876, "with_the_glass_edges_from": {"r2scan": {"electron_barrier_ev": null, "hole_barrier_ev": null}, "hse06": {"electron_barrier_ev": null, "hole_barrier_ev": null}, "dielectric_dependent_pbe0_at_rest": {"electron_barrier_ev": null, "hole_barrier_ev": null}}, "partly_crystallised_but_counted_with_the_rest": {"stacks": "0 of 10", "cells_of_the_glass": "0 of 6"}, "definitions": "The barrier for holes is the channel's valence edge less the insulator's, and that for electrons is the insulator's conduction edge less the channel's. By our own rule, the glass's valence edge passes over one filled level for every 20 anions, which in oxides usually puts it 0.2 to 0.7 eV under the highest, and with nitrogen can put it further. Its conduction edge passes over up to as many empty levels that are spread over fewer than ten atoms.", "notes_on_the_results": {"why_null": "Most of this design's stacks have no gap, so charge can cross their interfaces and pin the line-up. The mean barriers are left null, as are those of each stack with no gap."}, "run_times": ["r²SCAN and HSE06 on the channel's crystal in our DFT code (8 atoms): 26 s on 16 vCPUs (Intel Xeon).", "melt, quench and vibrations of the glass with PET-MAD, 6 runs (121 atoms): 3,923 to 8,839 s each on 4 vCPUs (AMD EPYC).", "r²SCAN relaxation of the glass in our DFT code, 6 runs (121 atoms): 111 to 966 s each on 16 vCPUs (AMD EPYC, Intel Xeon).", "levels of the glass in our DFT code, once with HSE06 and twice with dielectric-dependent PBE0, 6 runs (121 atoms): 343 to 695 s each on 16 vCPUs (AMD EPYC, Intel Xeon).", "melt and quench of the insulator on the channel with PET-MAD, 10 runs (236 atoms): 563 to 3,127 s each on 16 vCPUs (AMD EPYC, Intel Xeon).", "r²SCAN relaxation of the stack in our DFT code, 10 runs (236 atoms): 130 to 416 s each on 16 vCPUs (AMD EPYC, Intel Xeon)."]}